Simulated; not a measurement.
{"formula": "Zn3WN4", "space_group": "Pmn2_1", "property": "barrier to an ion's migration", "of": {"ion": "Zn", "charge": 2, "mechanism": "vacancy", "path": "the easiest"}, "method": {"name": "HSE06 in a supercell, on paths from nudged elastic bands in the learned potential PET-MAD", "program": "The DFT code, with UPET 0.3.1 and ASE 3.30 for the paths", "known_error": "In our tests on 21 barriers of charged defects in insulators, nearly all of them vacancies, HSE06 missed the measured one by 0.16 eV on average and was too low in 17, where r²SCAN missed by 0.13 eV."}, "notes": ["The barrier is the least energy, above the lowest form of one isolated vacancy, at which the hops that were found join into an endless path. The energy to make the vacancy, its binding to other defects, and zero-point motion are left out.", "The supercell has 64 atoms and repeats every 10.1 Å, with the crystal's lattice held. The vacancy is made by removing Zn²⁺, against a uniform background charge, so no polaron goes with it. The lattice is r²SCAN's, and HSE06's own could give another barrier. The potential has no notion of charge, so its own energies may be those of another charge.", "The potential's own figures and the size corrections come from structures that the learned potential PET-MAD relaxed and DFT didn't. The potential was trained on r²SCAN, and has no notion of charge.", "Each energy has its own size correction, for the strain between the defect and its periodic copies, which the potential finds in a cell of 256 atoms. By a sum over point charges, the charge's interaction with its copies makes the barrier too high by about 0.8 eV divided by the static permittivity, which wasn't calculated.", "HSE06 samples the supercell's whole zone with one special k-point.", "An element's sites are numbered in the order in which the structure lists them.", "The search follows a limited number of forms and hops, and can miss a lower path.", "Fixed settings of the search for hops, unless a run says otherwise: BFGS relaxes the defect's forms to 0.015 eV/Å or for 150 steps, whichever comes first. Each hop is first relaxed halfway along, in up to 5 of the roomiest ways past the atoms in between. Only hops that may bear on a barrier, and a few more, get a band, by one of those ways. Another way gets one only if its middle lies below that band's top, so a lower way can be missed. A band starts with 5 to 9 images between its ends, and has springs of 1 eV/Å² and the improved tangent. FIRE moves it to 0.3 eV/Å or for 25 steps, and then, with its top image climbing and looser limits for the others, to 0.04 eV/Å or for 80 steps. A band that passes a resting place is split there. A top image that hasn't settled is then moved on its own, by BFGS. A hop is given up if its ends relax to other places, if over 0.12 eV/Å is left on its top image, or if an atom jumps over 2.2 Å between images. In a larger cell BFGS relaxes each form and saddle to 0.01 eV/Å or for 110 steps, with a saddle kept from moving along its unstable mode, or along its band if none is found. It counts as lost there if its fastest atom's distance to one of its 4 nearest neighbours changes by over 0.3 Å. Any band still running 120 minutes into the search is stopped, and so is any relaxation at 180 minutes.", "Fixed settings of the denser bands in PET-MAD: up to 12 hops that still have no saddle, and may decide the easiest path or the barrier that was asked for, get such bands from two starts, and keep the lower. Those have 7 to 35 images between their ends, whatever number the run has set, and springs of 5 eV/Å². FIRE moves them whole for up to 250 steps, and only then do their top images climb, by BFGS. They are given up 220 minutes into the search, and in this potential the search's other two limits on time are 180 minutes longer than usual.", "Fixed settings of DFT's correction of a hop: it takes up to 10 quasi-Newton steps, which start from the potential's force constants and move no atom over 0.2 Å. They end once the next is predicted to change the energy by under 0.02 eV, or 0.06 after the last that is allowed, and that change is added. A saddle whose first forces reach 0.15 eV/Å (rms) is also tested by a step off it, if any step is left. HSE06 takes its own such steps after the semilocal functional's, from that one's geometry and force constants wherever it has settled the cell.", "The values leave out spin–orbit coupling.", "The remaining notes are on the crystal's structure and ground state.", "The gap in r²SCAN is typically 20 to 30% too narrow, by our tests."], "structure": {"cell": {"a": 6.514, "b": 5.634, "c": 5.309}, "sites": [["Zn", "2a", 0, 0.1676, 0], ["Zn", "4b", 0.2487, 0.3324, 0.4993], ["W", "2a", 0, 0.83, 0.5], ["N", "2a", 0, 0.1433, 0.6163], ["N", "2a", 0, 0.8292, 0.1498], ["N", "4b", 0.2366, 0.6735, 0.6159]], "relaxed_in": "r²SCAN", "starting_structure": "a calculated one from the Materials Project"}, "values": {"barrier_eV": 1.25, "path_crosses_the_crystal": "along c", "hops_calculated_in_DFT": [{"between": "Zn1 and Zn2", "length_Å": 3.25, "saddle_above_the_lowest_form_eV": 1.17}, {"between": "Zn1 and Zn2", "length_Å": 3.24, "saddle_above_the_lowest_form_eV": 1.25}, {"between": "Zn1 and Zn2", "length_Å": 3.26, "direction": "along ⟨120⟩", "saddle_above_the_lowest_form_eV": 1.33}, {"between": "Zn1 and Zn2", "length_Å": 3.26, "direction": "along ⟨120⟩", "saddle_above_the_lowest_form_eV": 1.34}, {"between": "Zn2 and Zn2", "length_Å": 3.26, "saddle_above_the_lowest_form_eV": 1.36}, {"between": "Zn2 and Zn2", "length_Å": 3.27, "direction": "along a", "saddle_above_the_lowest_form_eV": 1.41}], "energy_above_the_lowest_form_eV": {"Zn1": 0.0, "Zn2": 0.14}, "neighbours_of_the_moving_ion": {"at_the_limiting_saddle": "2 N at 1.82 to 1.89 Å, 1 more N at 2.61 Å and 1 Zn at 2.66 Å", "nearest_other_atom_there": "N at 2.76 Å", "nearest_N_there_had_they_not_moved": "1.58 to 1.82 Å", "nearest_N_when_it_is_on_its_lattice_site": "4 at 2.03 Å"}, "size_correction_in_the_barrier_eV": -0.04, "by_the_learned_potential_alone": {"barrier_eV": 1.1, "energies_along_the_limiting_hop_without_size_correction_eV": [0.0, 0.37, 0.9, 1.14, 0.75, 0.38, 0.07], "limiting_hop_bows_by_Å": 0.4}}, "ground_state": {"method": "r²SCAN", "program": "dft", "energy_above_hull_meV_per_atom": 0, "magnetic_order": "none"}, "notes_on_the_results": {"notes": ["As the potential relaxes it, without DFT, the vacancy is lowest at Zn1. It is 0.08 eV higher at Zn2.", "For comparison, r²SCAN by the DFT code puts the limiting saddle 1.21 eV above the same form of the vacancy, with the same correction for the cell's size, where HSE06 has 1.25. r²SCAN's forces were already small for the vacancy, which it left as the potential had relaxed it.", "On the vacancy as the potential had relaxed it, HSE06 found forces of 0.36 eV/Å (rms), and took 1 step, which moved atoms by up to 0.03 Å. On the saddle as r²SCAN had relaxed it, HSE06 found forces of 0.33 eV/Å (rms), and took 1 step, which moved atoms by up to 0.02 Å.", "Of 11 candidate hops, the potential has a finished band for 7. With no correction for the cell's size, it has the limiting hop's top at 1.14 eV. The lowest hop that this calculation left to the potential is one from Zn2 to Zn2, of 3.24 Å along a, with its top at 1.52 eV. Those with no finished band include one from Zn2 to Zn2, of 4.61 Å, whose roughly relaxed middle lies at 3.04 eV.", "HSE06's barrier was sought only for the easiest path. In the semilocal functional, the easiest path takes 1.21 eV, and joining hops into one network in all three directions takes 1.36 eV, by a calculation that rests partly on structures which only the potential relaxed.", "In the supercell the potential has 1.14 eV for the saddle that limits its own easiest path, and on the same structures, with no atom moved, a second potential, PET-OMat, has 1.16 eV."]}, "run_times": {"this_property": ["HSE06 single point, 23 runs: from 9 s (16 atoms, 3×3×3 k-mesh) to 68 s (63 atoms, 1 k-point, charged cell) on 16 vCPUs, summing to 11 min.", "r²SCAN single point, 15 runs: from 9 s (16 atoms, 3×3×3 k-mesh) to 39 s (63 atoms, 1 k-point, charged cell) on 4 vCPUs, summing to 5.5 min.", "The learned potential PET-MAD, relaxations and nudged elastic bands for a vacancy's hops, then single points of the smaller cell in PET-OMat (63 atoms, at least 7 paths, minima and saddles relaxed again with 255 atoms): 4.7 min on 16 vCPUs (AMD EPYC).", "The learned potential PET-MAD, finite-difference Hessian to precondition DFT's steps, 8 runs (63 atoms): 43 to 71 s each on 4 vCPUs (AMD EPYC), summing to 8.1 min.", "Together these used 5.2 vCPU-hours."]}}